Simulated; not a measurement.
{"formula": "Tl2CuI2F2", "space_group": "P-1", "property": "Bader charges", "method": {"name": "r²SCAN+U+rVV10 (U = 3 eV on Cu), with Bader's analysis of the density", "program": "our DFT code", "known_error": "In our tests on over 100 crystals, our DFT code's and VASP's mean charges of an element differed by 0.01 e in the median, and by about 0.3 e at most, in perchlorates, where our DFT code's match a calculation with all the electrons."}, "notes": ["A Bader charge is not an oxidation state: in a salt it's usually smaller, and in an alloy it also counts how the atoms share the space.", "Our own script averages the atoms' charges, and gives any maximum of the density on a bond between two like atoms of a non-metal or metalloid to those atoms.", "The values leave out spin–orbit coupling.", "The remaining notes are on the crystal's structure and ground state.", "In our tests on five chlorides and bromides, the gap in r²SCAN with a U was up to 1.5 eV too narrow. We have tested no fluoride, whose gap may be several eV too narrow.", "With spin–orbit coupling a gap in r²SCAN+U+rVV10 is usually too narrow, so it needn't be nearer the real one than the gap without.", "r²SCAN+U+rVV10 can choose the wrong magnetic order, or give one to a crystal that really has none.", "Where Cu is beyond divalent, the gap and the moments can be false: r²SCAN with a U gave both to LaCuO₃, whose films are paramagnetic metals (Wang et al., arXiv:2504.07369, 2025)."], "structure": {"cell": {"a": 4.298, "b": 6.598, "c": 7.054, "alpha": 99.85, "beta": 104.68, "gamma": 105.93}, "sites": [["Tl", "2i", 0.4378, 0.6294, 0.2605], ["Cu", "1a", 0, 0, 0], ["I", "2i", 0.226, 0.8225, 0.7067], ["F", "2i", 0.0948, 0.2648, 0.9279]], "relaxed_in": "r²SCAN+U+rVV10 (U = 3 eV on Cu)", "starting_structure": "a calculated one from the Alexandria database"}, "values": {"mean_charges_e": {"Tl": 0.75, "Cu": 1.02, "I": -0.49, "F": -0.77}, "mean_basin_volumes_Å3": {"Tl": 28.7, "Cu": 12.0, "I": 41.3, "F": 13.9}}, "ground_state": {"method": "r²SCAN+U+rVV10", "program": "our DFT code", "energy_above_hull_meV_per_atom": 42, "magnetic_order": "antiferromagnetic"}, "run_times": {"this_property": ["Our DFT code, r²SCAN+U+rVV10 single point with Bader charges (14 atoms, 140 k-points, spin-polarised): 61 s on 16 vCPUs (Intel Xeon)."]}}